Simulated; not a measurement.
{"formula": "Ag2RhF6", "space_group": "P4_2/mnm", "property": "vacancy", "of": {"defect": "Ag vacancy", "charge": 0}, "method": {"name": "r²SCAN supercell, relaxed in a fixed cell", "program": "dft", "known_error": "In 25 pure metals the vacancy's energy was 0.3 eV from the measured one on average and up to 1.1 eV off; no alloy or metallic compound was checked, and of magnetic compounds only two oxides, whose O vacancies were 0.3 and 0.9 eV too high."}, "notes": ["It is in a ferromagnetic supercell of 72 atoms that repeats every 10.1 Å.", "In the compound the chemical potential of Ag is at most its element's, and wherever it is lower, the vacancy costs less by as much.", "The remaining notes are on the crystal's structure and ground state.", "Without a U, r²SCAN can turn an insulating oxide or halide with moments into a metal.", "r²SCAN can give a metal moments that are too large, or that the real one lacks, and can choose the wrong order."], "caution": "Some of these results are doubtful; see the notes after them.", "values": {"formation_energy_with_its_atom_put_in_its_element_eV": 1.33, "the_same_with_no_atom_moved_eV": 1.68, "element_as": "fcc Ag (space group Fm-3m)", "change_of_net_moment_muB": 1.0}, "structure": {"cell": {"a": 5.062, "c": 10.425}, "sites": [["Ag", "4e", 0, 0, 0.3369], ["Rh", "2a", 0, 0, 0], ["F", "4f", 0.2708, 0.2708, 0], ["F", "8j", 0.3196, 0.3196, 0.3592]], "relaxed_in": "r²SCAN", "starting_structure": "a calculated one from the Open Quantum Materials Database"}, "ground_state": {"method": "r²SCAN", "program": "dft", "energy_above_hull_meV_per_atom": 0, "magnetic_order": "ferromagnetic"}, "notes_on_the_results": {"notes": ["Relaxing moves the nearest atoms: 6 F by between 0.04 Å inwards and 0.28 Å outwards.", "A learned potential (PET-OMat) finds the crystal itself ready to distort, which may be its own error, so DFT started from the undistorted crystal. Other minima weren't looked for, and one may be lower.", "The remaining notes are on the crystal's structure and ground state.", "The ground state leaves out spin–orbit coupling, which is strong on Rh, and can change or remove the moments, and with them the order and any gap."]}, "run_times": {"this_property": ["The learned potential PET-OMat, relaxations of a supercell with a vacancy (71 atoms, 1 defect position): 93 s on 16 vCPUs (AMD EPYC).", "r²SCAN relaxation in a fixed cell, 2 runs (3×3×3 k-mesh, spin-polarised): 2.2 min (72 atoms, 6 steps) and 2.8 min (71 atoms, 7 steps) on 16 vCPUs (AMD EPYC).", "r²SCAN single point, 3 runs (spin-polarised): from 42 s (18 atoms, 512 k-points) to 5.2 min (71 atoms, 128 k-points) on 16 vCPUs, summing to 7.3 min.", "r²SCAN single point (18 atoms, 108 k-points, spin-polarised): 43 s on 4 vCPUs (AMD EPYC).", "Together these used 3.8 vCPU-hours.", "Its runs, timed or not, include those on the perfect crystal, but not any shared ones behind its element's energy."]}}